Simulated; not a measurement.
{"formula": "PoO2", "space_group": "Fm-3m", "property": "effective masses", "method": {"name": "r²SCAN without spin–orbit coupling or phonons, as the bare bands' conductivity masses, averaged over each edge's carriers at 300 K", "program": "The DFT code and BoltzTraP2 26.3.1", "known_error": "Without spin–orbit coupling, masses in compounds of Tl, Pb, Bi, Po or At can be far off, and in our tests on two lead chalcogenides were about four times the measured ones or more."}, "notes": ["The distance to the next band is the least at one k-point, among the states within 0.1 eV of the edge.", "Spin–orbit coupling on its heavy atoms can change the masses markedly.", "Coordinates of k are in the reciprocal axes of the conventional cell.", "The remaining notes are on the crystal's structure and ground state.", "A real form can lie above another if it is made at high pressure or temperature. DFT can also misrank two forms, as r²SCAN puts rutile above anatase, and hcp Co above bcc.", "Nearly all the compounds of Po from which the hull is built are copies of like elements' compounds, so a missing competing phase is likelier than usual.", "Without spin–orbit coupling, the gap in r²SCAN of a compound of Pb, Bi or Po can be far wider than the real one, as it is in PbTe and Bi₂Te₃.", "With spin–orbit coupling a gap in r²SCAN is usually too narrow, so it needn't be nearer the real one than the gap without."], "caution": "Some of these results are doubtful; see the notes after them.", "structure": {"cell": {"a": 5.453}, "sites": [["Po", "4a", 0, 0, 0], ["O", "8c", 0.25, 0.25, 0.25]], "relaxed_in": "r²SCAN", "starting_structure": "a measured one from the Crystallography Open Database"}, "values": {"electron_mass_mₑ": 0.32, "electron_density_of_states_mass_mₑ": 1.2, "effective_density_of_conduction_states_at_300_K_per_cm3": 3.3e+19, "conduction_bottom_at": "near k = (0.56, 0, 0)", "distance_to_the_next_conduction_band_eV": 2.84, "hole_mass_mₑ": 1.1, "hole_density_of_states_mass_mₑ": 2.8, "effective_density_of_valence_states_at_300_K_per_cm3": 1.2e+20, "valence_top_at": "L", "distance_to_the_next_valence_band_eV": 2.31}, "ground_state": {"method": "r²SCAN", "program": "dft", "energy_above_hull_meV_per_atom": 73, "magnetic_order": "none"}, "notes_on_the_results": {"notes": ["With spin–orbit coupling the conduction bottom is at Γ, so the electrons' masses may differ from these.", "The remaining notes are on the crystal's structure and ground state.", "Its volume ends 9% smaller than in the measured structure from which it began, which is beyond the usual error.", "The crystal lies 73 meV per atom above another structure of this formula, one built by analogy with a form of TeO₂, in space group Pbca."]}, "run_times": {"this_property": ["r²SCAN single point with band energies, 7 runs (3 atoms, 6×6×6 k-mesh): from 2 s (bands at 56 k-points) to 5 s (bands at 320 k-points) on 4 vCPUs (AMD EPYC), summing to 22 s.", "BoltzTraP2, band interpolation and Boltzmann transport (3 atoms, 2 bands, 508 irreducible k-points): 53 s on 4 vCPUs (AMD EPYC).", "Together these used 5.0 vCPU-minutes."]}}